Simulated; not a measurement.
{"formula": "LiAgInF6", "space_group": "P4_2nm", "property": "band gap", "method": {"name": "HSE06, without phonons or spin–orbit coupling", "program": "dft", "known_error": "We have no test on such magnets, and in our tests on 44 magnetic insulators of 3d metals HSE06 missed the measured gap by 0.7 eV on average."}, "notes": ["Whether the gap is direct is judged in the zone of the magnetic cell, which is twice as large as the crystal's primitive cell and folds its bands.", "HSE06 with spin–orbit coupling isn't set up here for magnets.", "Spin–orbit coupling, which is left out, may change this gap.", "The remaining notes are on the crystal's structure and ground state.", "r²SCAN can choose the wrong magnetic order, or give one to a crystal that really has none."], "structure": {"cell": {"a": 4.791, "c": 10.173}, "sites": [["Li", "2a", 0, 0, 0], ["Ag", "2a", 0, 0, 0.3245], ["In", "2a", 0, 0, 0.6529], ["F", "4c", 0.1925, 0.1925, 0.8195], ["F", "4c", 0.1983, 0.1983, 0.1453], ["F", "4c", 0.2082, 0.2082, 0.5026]], "relaxed_in": "r²SCAN", "starting_structure": "a calculated one from the Alexandria database"}, "values": {"band_gap_eV": 2.64, "gap_type": "direct", "least_direct_gap_eV": 2.64, "band_gap_with_spin_orbit_eV": null, "sizes_of_the_largest_moments_within_atomic_spheres_μB": {"Ag": 0.65}}, "ground_state": {"method": "r²SCAN", "program": "dft", "energy_above_hull_meV_per_atom": 49, "band_gap_eV": 0.82, "magnetic_order": "antiferromagnetic"}, "run_times": {"this_property": ["HSE06 single point with band energies (36 atoms, 20 k-points, bands at 7 k-points, spin-polarised): 3.2 min on 32 vCPUs (Intel Xeon)."]}}